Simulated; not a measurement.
{"formula": "Mg2Rh2Ge3", "space_group": "C2/m", "property": "relaxed structure and formation energy", "method": {"name": "r²SCAN", "program": "dft", "known_error": "On alloys and other crystals with few anions or none in our tests, it missed measured formation enthalpies by 0.05 eV per atom and volumes by 1.5% on average. Its competing phases and elements may have used any of our builds. Put on one zero, their energies agreed within 0.13 meV per atom in nine of ten, but about one magnetic run in fifty ended in another state."}, "notes": ["A learned potential took the relaxation's first steps, and DFT finished it. No distortion of lower symmetry was looked for, except any that an order of spins or orbitals brings, so the crystal may be unstable against one.", "The hull is built from a list of measured and predicted phases of these elements, in the same method. Most of those were relaxed by a learned potential and then loosely by DFT, which in a few left the potential's cell as it was.", "In our tests the cohesive energies of 22 transition metals missed by 0.4 eV per atom on average, and a compound carries its elements' errors in proportion.", "The states at the Fermi level are averaged over about 0.1 eV.", "A label such as Ge1 counts that element's sites, in the structure's order.", "The formation energy is relative to hcp Mg, fcc Rh and diamond Ge.", "Our list of phases has no other structure of this formula, so none was compared."], "values": {"formation_energy_eV_per_atom": -0.46, "energy_above_hull_meV_per_atom": 59, "cohesive_energy_eV_per_atom": 4.17, "band_gap_eV": 0.0, "states_at_fermi_level_per_eV_per_atom": 0.3, "unenhanced_sommerfeld_coefficient_mJ_per_K2_per_mol_of_atoms": 0.7, "density_g_per_cm3": 6.74, "volume_Å3_per_atom": 16.62, "magnetic_order": "none", "dimensions_of_bonding": 3, "is_polar": false, "nearest_neighbours_Å": {"Rh–Ge": 2.46, "Mg–Rh": 2.69}, "neighbours": {"Mg": "4 Rh (1 at 2.69, 2 at 2.83 and 1 at 2.92 Å), 8 Ge at 2.94 to 3.28 Å and 2 Mg at 3.19 Å", "Rh": "5 Ge (2 at 2.46, 1 at 2.51 and 2 at 2.59 Å), 4 Mg (1 at 2.69, 2 at 2.83 and 1 at 2.92 Å) and 1 Rh at 2.96 Å", "Ge1": "4 Rh at 2.46 Å, 2 Ge at 2.89 Å and 6 Mg (2 at 2.94 and 4 at 3.09 Å)", "Ge2": "3 Rh (1 at 2.51 and 2 at 2.59 Å), 4 Ge (1 at 2.64, 1 at 2.89 and 2 at 2.93 Å) and 5 Mg (2 at 2.97, 1 at 3.18 and 2 at 3.28 Å)"}, "lowest_mixture_of_other_formulas": [{"formula": "MgRhGe", "space_group": "Pnma", "share_of_atoms": 0.857, "formation_energy_eV_per_atom": -0.605, "structure_is_from": "Alexandria"}, {"formula": "Ge", "share_of_atoms": 0.143}], "energy_above_that_mixture_meV_per_atom": 59}, "structure": {"cell": {"a": 9.453, "b": 3.927, "c": 6.806, "beta": 112.96}, "sites": [["Mg", "4i", 0.3373, 0, 0.194], ["Rh", "4i", 0.3727, 0, 0.7866], ["Ge", "2a", 0, 0, 0], ["Ge", "4i", 0.1269, 0, 0.462]], "relaxed_in": "r²SCAN", "before_relaxation": {"source": "a calculated one from the Alexandria database", "space_group": "C2/m", "cell": {"a": 9.498, "b": 3.978, "c": 6.843, "beta": 112.55}, "sites": [["Mg", "4i", 0.3364, 0, 0.1935], ["Rh", "4i", 0.3727, 0, 0.7868], ["Ge", "2a", 0, 0, 0], ["Ge", "4i", 0.127, 0, 0.4615]]}}, "notes_on_the_results": {"notes": ["The relaxed crystal is itself among the listed phases, one from Alexandria.", "No moments survive from a start with parallel spins.", "Its electrons could fill whole bands, but these overlap the next by at least 1.72 eV."]}, "run_times": {"relaxation_and_ground_state": ["The learned potential PET-MAD, first guess at the structure, which DFT may not use (7 atoms): 15 s on 4 vCPUs (AMD EPYC).", "r²SCAN single point, 3 runs (7 atoms): from 9 s (288 k-points, light settings) to 15 s (288 k-points, spin-polarised, light settings) on 4 vCPUs (AMD EPYC), summing to 38 s.", "r²SCAN single point (7 atoms, 864 k-points): 9 s on 16 vCPUs (AMD EPYC).", "r²SCAN relaxation (7 atoms, 384 k-points, 7 steps): 11 s on 16 vCPUs (AMD EPYC).", "r²SCAN single point with band energies (7 atoms, 400 k-points, bands at 514 k-points): 12 s on 16 vCPUs (AMD EPYC).", "Together these used 12 vCPU-minutes."]}}